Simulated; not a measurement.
{"formula": "Si3N4", "space_group": "P31c", "property": "point defect", "of": {"defect": "Nb on Si's site", "site": ["Si", "6c", 0.082, 0.5125, 0]}, "method": {"name": "r²SCAN supercell at one k-point, searched from several starting structures in PBEsol, relaxed in VASP, given its energies by single points in our DFT code, corrected for its size, and set against HSE06's band edges, with VASP's changes of energy in a larger supercell of 168 atoms", "program": "VASP 6.6.1 for the supercells' structures, with our DFT code for their energies, our DFT code for the band edges and the permittivity, and pydefect 0.10.1 for the correction", "known_error": "Twenty donors' levels were 0.15 eV from measured ones on average, but the seven deeper than 0.1 eV were 0.4 off and the worst 1.4; formation energies were 0.5 eV off for Schottky and Frenkel pairs, nearly all in halides, and a like calculation of neutral oxygen vacancies was 0.8 eV off; those tests had no larger supercell. All those tests but the oxygen vacancies' had VASP's energies for the supercells, and not our DFT code's. The cells weren't relaxed again in our DFT code, which would usually change the energies only slightly. A capture's relaxation and emission peak are more sensitive to that."}, "notes": ["Where Nb has a partly filled d or f shell, its levels are less sure, since r²SCAN misplaces such a shell.", "The remaining notes are on the crystal's structure and ground state.", "The gap in r²SCAN is typically 20 to 30% too narrow, by our tests."], "caution": "Some of these results are doubtful; see the notes after them.", "values": {"host_band_gap_eV": 6.13, "stable_charges": [1, 0, -1, -3], "transition_levels": [{"charges": "+1/0", "above_valence_band_eV": 3.07, "below_conduction_band_eV": 3.06}, {"charges": "0/-1", "above_valence_band_eV": 4.07, "below_conduction_band_eV": 2.07}, {"charges": "-1/-3", "above_valence_band_eV": 5.56, "below_conduction_band_eV": 0.57}], "formation_energy_with_fermi_level_at_valence_band_top_eV": {"+1": -0.26, "0": 2.81, "-1": 6.88, "-2": 12.72, "-3": 18.01}, "formation_energy_with_fermi_level_in_mid_gap_eV": 2.81, "growth_for_these_energies": {"favours_the_defect": "most", "chemical_potentials_from_elements_at_0_K_eV": {"Nb": -1.63, "Si": -1.61}, "in_equilibrium_with": ["N₂ gas at 1000 K and 1 bar", "solid NbN from the Materials Project"]}, "unpaired_electrons": {"+1": 0, "0": 1, "-1": 2, "-3": 0}, "capture_of_a_carrier": {"charge_before": 0, "captures": "hole", "zero_phonon_line_eV": 3.07, "relaxation_energy_eV": null, "mean_phonon_energy_meV": null, "huang_rhys_factor": null, "classical_barrier_to_nonradiative_capture_eV": null, "emission_peak_if_radiative_eV": null, "emission_width_at_300_K_eV": null}}, "structure": {"cell": {"a": 7.752, "c": 5.62}, "sites": [["Si", "6c", 0.082, 0.5125, 0], ["Si", "6c", 0.0863, 0.8329, 0.2921], ["N", "2a", 0, 0, 0.2927], ["N", "2b", "1/3", "2/3", 0.9444], ["N", "6c", 0.0034, 0.6852, 0.0386], ["N", "6c", 0.0455, 0.3902, 0.2727]], "relaxed_in": "r²SCAN", "starting_structure": "a calculated one from the Materials Project"}, "ground_state": {"method": "r²SCAN", "program": "our DFT code", "energy_above_hull_meV_per_atom": 0, "magnetic_order": "none"}, "notes_on_the_results": {"notes": ["Charges from +1 to −3 were calculated, in a supercell of 84 atoms whose images lie 9.6 Å apart. There, at one mean-value k-point, away from Γ, VASP relaxed 58 defect structures with PBEsol, and then, with r²SCAN, the best at each charge that the defect held. A relaxation stops, often at its first step in the second functional, once it is predicted to gain under 4 meV more in the first or 8 meV in the second, and that gain is counted. One that runs out of steps may have up to 50 meV left. The size correction (after Kumagai and Oba) uses a static permittivity of 7.6 to 7.8 by axis. Each of two sites of Si had its own search through the charges. The numbers here are for the site Si1, on which the defect costs least in r²SCAN, to within 0.05 eV, at a charge of 0.", "Aligned by the mean electrostatic potential, HSE06's valence-band top lies 0.70 eV below r²SCAN's, and its conduction-band bottom 0.10 eV above r²SCAN's, whose gap is 5.33 eV with the supercell's settings. Unless it is said below, a deep level stays put while those edges move, so its depth changes by that edge's shift.", "The formation energies and levels are from single points in our DFT code with r²SCAN, at the same k-point, on the structures that VASP relaxed: the perfect cell's and the defect's at charges of +1, 0, −1, −2 and −3. The elements' energies are our DFT code's too, as the chemical potentials are. The structures, the spins, the orbitals that decide which states count, the changes in the larger supercell and the relaxation that follows a capture are VASP's. So are r²SCAN's own gap and band edges above, and the energy by which the perfect crystal traps a carrier, which therefore compares only roughly with the energies here. Any other structure's energy is VASP's, plus the two codes' difference at the nearest of those charges.", "With r²SCAN, VASP also relaxed the states that are stable or nearly so in a larger supercell, of 168 atoms whose images lie 13.4 Å apart, and corrected them likewise. That changed their energies by −0.01 eV at +1, −0.03 eV at 0, −0.06 eV at −1, +0.09 eV at −2 and +0.03 eV at −3. The results include those changes, while the structures, the relaxation that follows a capture and any other state's energy are the first cell's. Counting from the valence-band top, the first cell alone gave (+1/0) at 3.10 eV; (0/−1) at 4.09 eV; (−1/−3) at 5.52 eV.", "The level (−1/−3) takes more than one electron at once (negative U), and there the charge −2 lies 0.28 eV higher.", "At a charge of +1, it has 4 N at 1.93 to 1.96 Å, where Si had 4 N at 1.74 Å. At a charge of 0, with one unpaired electron and 89% of the atoms' spin on one Nb, it has 4 N at 1.98 to 2.02 Å, where Si had 4 N at 1.74 Å. At a charge of −1, with two unpaired electrons and 91% of the atoms' spin on one Nb, it has 4 N at 2.01 to 2.13 Å, where Si had 4 N at 1.74 Å, and lies 0.3 Å off the site. At a charge of −3, it has 4 N at 2.04 to 2.25 Å, where Si had 4 N at 1.74 Å, and lies 0.4 Å off the site, and one N atom has moved 1.1 Å away from the defect's site.", "At a charge of 0 the defect can capture a hole from the valence-band top, which frees 3.07 eV. The energy that the atoms then give to phonons is too sensitive to the small forces that were left on the initial structure, so it isn't given, and nor is what follows from it. Any error in HSE06's gap passes into these energies. Transitions within Nb's own d or f shells weren't calculated. The hole is taken from its band's edge, though by this method it first traps itself in this crystal, by perhaps 0.29 eV, which would lower the zero-phonon line by as much.", "The levels on the other site are only for information, and are from r²SCAN's energies in the first supercell, counted from HSE06's valence-band top. On Si2 it costs 0.44 eV more in mid-gap, and has (+1/0) at 3.19 eV; (0/−1) at 4.21 eV; (−1/−2) at 5.39 eV; (−2/−3) at 5.53 eV.", "N₂ is taken as no richer than at 1000 K and 1 bar, and all else is at 0 K. With the Fermi level less than 0.26 eV above the valence-band top, or less than 0.13 eV below the conduction-band bottom, its energy is below zero, so it would form until it had pushed the Fermi level back.", "The size correction reaches 2.1 eV in the first supercell, so the energy at a charge of −3 is less sure. Each charge's spin was chosen at a k-point that splits degenerate levels, and in PBEsol unless another came close there, so a higher one may be the true one. Only the nearest neighbours are listed, so longer bonds may be left out. An element's sites are numbered in the order in which the structure lists them. HSE06 often makes so wide a gap too narrow, by a few tenths of an eV or, in the widest, by over 2 eV, so levels may lie further from one edge or both than is given, and one just inside the true gap may be missed. The edges' error also passes into the formation energies of charged states, and of those with a shallow or localised carrier.", "Another form of this crystal is 3 meV per atom lower, so this one may be unstable to a distortion that this supercell can't hold.", "The functionals r²SCAN, HSE06 and DD-RSH-CAM agree that this defect can turn positive (a donor level) or negative (an acceptor level), and that it is stable at a charge of +1, 0, −1 and −3. A level counts here however deep it is, and needn't dope the crystal. Of the levels that can be compared, (+1/0) differs most: r²SCAN, HSE06 and DD-RSH-CAM put it 50%, 45% and 45% of the way up their gaps, and differ by 5% of the gap. These results aren't independent: each hybrid starts from r²SCAN's structures and spins and tries no other charge, and r²SCAN takes HSE06's band edges. The programs differ too, since r²SCAN's energies are our DFT code's and a hybrid's are VASP's, which can account for part of any disagreement. In r²SCAN, the two programs put this defect's levels up to 0.09 eV apart, or 1.5% of the gap."]}, "run_times": {"this_property": ["Our DFT code, r²SCAN single point, 7 runs: from 8 s (28 atoms, 36 k-points) to 98 s (84 atoms, 1 k-point, spin-polarised) on 4 vCPUs, summing to 3.7 min.", "Our DFT code, HSE06 single point with band energies (28 atoms, 24 k-points, bands at 1 k-point): 51 s on 16 vCPUs (AMD EPYC).", "Our DFT code, r²SCAN single point with band energies (28 atoms, 80 k-points, bands at 4 k-points): 10 s on 4 vCPUs (AMD EPYC).", "Our DFT code, r²SCAN DFPT Γ-point phonons, permittivity and Born charges with their ground state (28 atoms, 36 k-points, further k-points of its own for the field's response): 52 s on 16 vCPUs (AMD EPYC).", "pydefect, finite-size charge corrections, 68 runs: 2 to 4 s each on 4 vCPUs, summing to 2.5 min.", "Its runs, timed or not, include those on the perfect crystal, and any on an element, but not those behind its hull of competing phases."]}}